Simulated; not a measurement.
{"formula": "ZnV2O6", "space_group": "C2/m", "property": "lattice thermal conductivity", "of": {"temperature_K": 600}, "method": {"name": "the phonons' Boltzmann equation with three-phonon, four-phonon and isotope scattering, and wave-like tunnelling between branches, on forces from r²SCAN", "program": "The DFT code, phono3py 4.13 and FourPhonon 1.3, with our own scripts for the force constants", "known_error": "In our tests near 300 K, some in PBEsol, crystals that were too anharmonic for this method or had imaginary modes came out at 0.3 to 4 times the measured value."}, "notes": ["Wavevectors q are in the reciprocal axes of the conventional cell.", "The remaining notes are on the crystal's structure and ground state.", "A measured crystal that otherwise matches it is reported with a distortion to a lower symmetry, which the calculated one lacks.", "In our tests on thirteen oxides of pentavalent V, the gap in r²SCAN was from 13% narrower than the measured one to 30% wider, and more often wider."], "caution": "Some of these results are doubtful; see the notes after them.", "structure": {"cell": {"a": 9.265, "b": 3.477, "c": 6.633, "beta": 110.34}, "sites": [["Zn", "2a", 0, 0, 0], ["V", "4i", 0.1958, 0, 0.6607], ["O", "4i", 0.0379, 0, 0.7276], ["O", "4i", 0.3059, 0, 0.4325], ["O", "4i", 0.3458, 0, 0.8888]], "relaxed_in": "r²SCAN", "starting_structure": "a measured one from the Crystallography Open Database"}, "values": {"conductivity_W_per_m_K": null}, "ground_state": {"method": "r²SCAN", "program": "dft", "energy_above_hull_meV_per_atom": 4, "magnetic_order": "none"}, "notes_on_the_results": {"notes": ["The conductivity isn't settled, since at 600 K the calculated widths of its phonons are on average 19.1% of their frequencies, counting none as over 100%, and we trust this perturbation theory only up to 8%. Without four-phonon scattering, whose calculated rates are unsure once they are so high, the mean width would be 11.2%. The fitted force constants give no imaginary phonon.", "The solution itself came to 1.85 W/(m K), as a mean over directions. That and the figures below may be far off, and count as no values. In our tests, crystals that were too anharmonic mostly came out at 0.4 to 0.9 times their measured conductivities, but CuI at 4 times. The force constants were fitted to the forces in 158 randomly displaced supercells, with Born charges found by perturbation theory with r²SCAN.", "By direction, the solution came to 1.45 W/(m K) along a, 2.78 along b and 1.43 along c, and its principal values are 1.25, 1.54 and 2.78. The lowest lies 33° from the normal to a and b.", "The heat capacity is 3.37 MJ/(m³ K). In displacements as large as classical thermal motion's, the cubic forces are 21% of the harmonic ones. The strongest bonds set that figure, which says little of a loosely held atom. Over all the modes, most of which carry little heat, the phonons' widths are on average 19.1% of their frequencies, and would be 11.2% without four-phonon scattering. Four-phonon collisions make 25% of the scattering of those that carry the heat.", "Half of the heat is carried by phonons below 401 cm⁻¹, and nine tenths below 805, in a spectrum that reaches 982. Half is carried by free paths of over 0.80 nm, in modes that hold 4.6% of the heat capacity. Half is carried by phonons that are faster than 3.3 km/s, and half by those that live longer than 0.19 ps. These medians follow whichever modes still carry the heat, so more scattering can raise them. Those figures are of the mean over directions. In the worst one, half of the heat is carried by modes that hold 2.0% of the heat capacity, and the carriers' velocities have a median component that way of 2.0 km/s, and their lifetimes a median of 0.20 ps. In the best, those are 3.6%, 3.5 km/s and 0.17 ps.", "By frequency, in steps of 100 cm⁻¹ from zero, the shares of the heat are 25, 8, 6, 10, 13, 7, 12, 8 and 6%, with 4% above 900. By branch, counted from the lowest at each wavevector, the first 6 carry 8, 11, 7, 3, 1 and 1%, and the other 21 together 69%.", "These are the 8 modes with the largest shares of the heat on this mesh of 1,050 wavevectors, each with its number of equivalent wavevectors, its frequency, speed and lifetime, and their joint share: branch 2 at q = (0, 1/15, 0), ×2, 24 cm⁻¹, 3.8 km/s, 22 ps, 3.9%; branch 3 at q = (1/5, 0, 0), ×2, 39 cm⁻¹, 5.2 km/s, 3.9 ps, 1.6%; branch 3 at q = (0, 0, 1/7), ×2, 40 cm⁻¹, 6.0 km/s, 2.6 ps, 1.4%; branch 22 at q = (0, 1/15, 1/7), ×4, 672 cm⁻¹, 22 km/s, 0.18 ps, 1.3%; branch 22 at q = (1/5, 1/15, 0), ×4, 642 cm⁻¹, 24 km/s, 0.14 ps, 1.2%; branch 1 at q = (1/5, 0, 0), ×2, 15 cm⁻¹, 3.2 km/s, 7.2 ps, 1.1%; branch 2 at q = (0, 2/15, 0), ×2, 48 cm⁻¹, 3.9 km/s, 6.5 ps, 1.0%; branch 22 at q = (1/5, 1/15, −1/7), ×4, 641 cm⁻¹, 20 km/s, 0.15 ps, 0.9%. The modes nearest Γ also stand for the longer waves that the mesh misses, so their shares, and those of the lowest frequencies, depend on the mesh. The four-phonon rates are sampled at random, so the lifetime and share of a mode that is scattered mostly that way can be far off.", "It would be 27% higher without four-phonon scattering, the same with one isotope of each element, and 2% lower by relaxation times, which treat every collision as resisting the flow. Tunnelling between modes gives 44% of it, or 0.82 W/(m K), which is left out of the shares of the heat above. Tunnelling isn't calculated again for any figure in grains, with one isotope or without four-phonon scattering. Our own correction for the longest sound waves, which phono3py's mesh samples poorly, gives 3% of the conductivity. In grains of 100 nm, whose walls scatter every phonon, it is 1.81 W/(m K), or 98% as much.", "At 600 K its phonons are strongly damped. Heat then also shifts their frequencies, which is left out, and can change the value by a third or more.", "A separate calculation of its harmonic spectrum, by frozen waves, found no imaginary mode at its own wavevectors.", "The remaining notes are on the crystal's structure and ground state.", "The crystal's relaxation began in space group C2 with 9 atoms in the primitive cell, and ended within 0.03 Å of the higher symmetry of space group C2/m."]}, "run_times": {"this_property": ["Drawing of randomly displaced supercells: 2 s on 4 vCPUs (AMD EPYC).", "r²SCAN single point, 162 runs: from 6 s (27 atoms, 12 k-points) to 20 s (45 atoms, 2×2×2 k-mesh) on 4 vCPUs (AMD EPYC), summing to 31 min.", "r²SCAN DFPT permittivity and Born charges with their ground state (9 atoms, 144 k-points, further k-points of its own for the field's response): 5 s on 16 vCPUs (AMD EPYC).", "phono3py and FourPhonon, phonon Boltzmann transport with three-phonon scattering and randomly sampled four-phonon processes, after a fit of force constants to given forces (9 atoms, 1,050 three-phonon q-points): 5.4 min on 16 vCPUs (AMD EPYC).", "Together these used 3.6 vCPU-hours."]}}